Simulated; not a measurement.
{"formula": "Ca2Au17", "space_group": "R-3m", "property": "electric field gradients and quadrupole couplings", "method": {"name": "r²SCAN", "program": "dft", "known_error": "These runs use's own PAW data, which differ from the ground state's."}, "notes": ["The gradients are for atoms at rest. Vzz is the tensor's principal value of largest size. A coupling is the size of eQVzz/h, for the isotope's tabulated quadrupole moment Q (Stone, IAEA, INDC(NDS)-0833, 2021). A site's number counts its element's sites in the structure's order.", "Spin–orbit coupling is left out, which can move the gradients at and beside Au. In our tests it moved some heavy elements' by next to nothing, and Bi's in Bi₂Se₃ by over half."], "caution": "Some of these results are doubtful; see the notes after them.", "structure": {"cell": {"a": 9.614, "c": 13.96}, "sites": [["Ca", "6c", 0, 0, 0.3385], ["Au", "6c", 0, 0, 0.1031], ["Au", "9d", 0.5, 0, 0.5], ["Au", "18f", 0.3153, 0, 0], ["Au", "18h", 0.1642, 0.8358, 0.4904]], "relaxed_in": "r²SCAN", "starting_structure": "a calculated one from the Alexandria database"}, "values": {"sites": {"Ca": {"Vzz_1e21_V_per_m2": 1.01, "asymmetry": 0.0, "isotope": "43Ca", "quadrupole_coupling_size_MHz": 0.996, "highest_NQR_line_MHz": 0.213}, "Au1": {"Vzz_1e21_V_per_m2": 9.27, "asymmetry": 0.0, "Vzz_axis": "along c (towards a neighbouring Au)", "isotope": "197Au", "quadrupole_coupling_size_MHz": 123, "highest_NQR_line_MHz": 61.3}, "Au2": {"Vzz_1e21_V_per_m2": -13.7, "asymmetry": 0.93, "Vzz_axis": "at right angles to c", "isotope": "197Au", "quadrupole_coupling_size_MHz": 181, "highest_NQR_line_MHz": 103}, "Au3": {"Vzz_1e21_V_per_m2": -21.5, "asymmetry": 0.14, "Vzz_axis": "at 28° to its shortest bond (to Au)", "isotope": "197Au", "quadrupole_coupling_size_MHz": 285, "highest_NQR_line_MHz": 143}, "Au4": {"Vzz_1e21_V_per_m2": -21.4, "asymmetry": 0.51, "Vzz_axis": "at right angles to c", "isotope": "197Au", "quadrupole_coupling_size_MHz": 283, "highest_NQR_line_MHz": 147}}}, "ground_state": {"method": "r²SCAN", "program": "dft", "energy_above_hull_meV_per_atom": 22, "magnetic_order": "none"}, "notes_on_the_results": {"notes": ["By Löwdin's projections in the DFT code, Au2's d orbitals hold 9.73 electrons, and dxy + dx²−y² − (dxz + dyz)/2 − dz² is +0.03, with z along the axis of Vzz; Au3's d orbitals hold 9.77 electrons, and dxy + dx²−y² − (dxz + dyz)/2 − dz² is +0.04, with z along the axis of Vzz; Au4's d orbitals hold 9.74 electrons, and dxy + dx²−y² − (dxz + dyz)/2 − dz² is +0.04, with z along the axis of Vzz. These counts move charge from anions to cations, so they compare only between sites with like neighbours, and to about 0.03 electron. A positive imbalance makes Vzz more positive, but uneven p orbitals, which aren't counted, often outweigh it.", "The gradient at Au1, Au2, Au3 and Au4 is less sure than the known error says. Those of linear gold(I) were 11 to 38% too small, and those of square-planar gold(III) up to 1.9 mm/s off, most of all where the measured one is near zero.", "At Ca, a coarser mesh of k-points may change the gradient by up to a quarter, or by 0.04 × 10²¹ V/m² where it is small.", "Where the asymmetry is near 1, Vzz's sign and axis say little."]}, "run_times": {"this_property": ["r²SCAN single point with electric field gradients (19 atoms, 9×9×9 k-mesh): 2.3 min on 16 vCPUs (Intel Xeon).", "r²SCAN single point with electric field gradients on a coarser k-mesh as a check (19 atoms, 256 k-points): 75 s on 4 vCPUs (Intel Xeon).", "r²SCAN single point (19 atoms, 256 k-points): 21 s on 16 vCPUs (Intel Xeon).", "Together these used 48 vCPU-minutes."]}}